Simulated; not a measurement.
{"formula": "Sr2N2Br", "space_group": "C2/c", "property": "orbital make-up of the electronic states", "method": {"name": "r²SCAN, with Löwdin's projections of the states", "program": "our DFT code", "known_error": "In our tests on 61 crystals, our DFT code and VASP agreed within 0.05 eV on a centre and 1 point on a share nine times in ten, but another choice of orbitals often changes a share by 10 to 60% of itself, and typically moves a centre by 0.1 eV, or by 0.3 for an early metal's d and 0.7 for a metal's p."}, "notes": ["Our DFT code projects the states on free atoms' orbitals, made orthogonal by Löwdin's method, and our own script averages over energy, so counts and shares are approximate.", "A shell's centre is the mean energy of the middle 80% of its filled states, over all its element's atoms, and its marks are the means around their 10% and 90% points. Its count includes its share of the bonds, so a formally empty shell has one too.", "What a shell has below the lowest energy that is counted, as in the 2s bands of N, O and F, is left out, so its count can be short.", "Energies are from the valence-band top, and states are counted down to −12 eV. A shell may have gaps between its marks, so its centre is a mean and needn't be a level. Weight in a distant band can pull a mark far out, and the centre too.", "The shares of the highest filled and the lowest empty state are means over any states that are degenerate with them. Those within 0.3 eV can differ, since a flatter band nearby can outweigh that state.", "The rest of the states lies in shells that aren't named, such as most elements' outer s, or in no orbital, as between the atoms. Most metals' empty p shells aren't projected on, so their neighbours' counts and shares take in part of that weight.", "The empty d shell of Sr is projected on for the shares, and not for the counts.", "The d shell of Sr is wide enough to take in part of the neighbours' states, so its weight in the filled states can be too high.", "These states are calculated without spin–orbit coupling, which would split Br 4p.", "The remaining notes are on the crystal's structure and ground state.", "r²SCAN can choose the wrong magnetic order, or give one to a crystal that really has none."], "caution": "The crystal's structure or ground state is in some doubt; see the notes after the results.", "values": {"filled_shells": {"N 2p": {"electrons_per_atom": 4.0, "centre_eV": -4.45, "lower_mark_eV": -7.3, "upper_mark_eV": -0.4}, "Br 4p": {"electrons_per_atom": 5.7, "centre_eV": -5.25, "lower_mark_eV": -6.0, "upper_mark_eV": -4.6}}, "shares_within_0.3_eV_of_the_valence_band_top_percent": {"N 2p": 68, "Sr 4d": 28, "Br 4p": 1, "the rest": 3}, "shares_within_0.3_eV_of_the_conduction_band_bottom_percent": {"N 2p": 66, "Sr 4d": 29, "Br 4p": 1, "the rest": 4}, "shares_of_the_highest_filled_state_percent": {"N 2p": 69, "Sr 4d": 28, "Br 4p": 1, "the rest": 2}, "shares_of_the_lowest_empty_state_percent": {"N 2p": 61, "Sr 4d": 34, "Br 4p": 1, "the rest": 3}}, "structure": {"cell": {"a": 15.155, "b": 4.166, "c": 6.89, "beta": 102.01}, "sites": [["Sr", "8f", 0.1528, 0.2054, 0.16], ["N", "8f", 0.2234, 0.3592, 0.5272], ["Br", "4e", 0, 0.7311, 0.25]], "relaxed_in": "r²SCAN", "starting_structure": "a calculated one from the Alexandria database"}, "ground_state": {"method": "r²SCAN", "program": "our DFT code", "energy_above_hull_meV_per_atom": 3, "magnetic_order": "antiferromagnetic"}, "notes_on_the_results": {"notes": ["The remaining notes are on the crystal's structure and ground state.", "In its magnetic order, a distortion shifts atoms by up to 0.01 Å, which is averaged out in the structure that is given.", "In r²SCAN, a gap as narrow as this crystal's is often half the real one, or less."]}, "run_times": {"this_property": ["Our DFT code, r²SCAN single point with density of states, 2 runs (20 atoms, 80 k-points, 504-point k-mesh for the density of states, spin-polarised): 4.7 to 6.6 min each on 16 vCPUs (Intel Xeon).", "Of these, the runs added for the analysis of the shells (methods run: r²SCAN) used 75 vCPU-minutes.", "Of these, the runs added for the analysis of the band edges (methods run: r²SCAN) used 1.8 vCPU-hours.", "A calculation may also rest on runs that weren't added for it."]}}